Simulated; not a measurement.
{"formula": "ZnCr2S4", "space_group": "Fd-3m", "property": "the elastic constants, and the bulk, shear and Young's moduli", "method": {"name": "small strains, starting from the crystal as relaxed in revTPSS", "program": "VASP 6.6.1", "run_in": "revTPSS", "as_run": ["VASP strained the relaxed crystal, in revTPSS."], "in_general": "The cell is strained slightly along each independent direction, its atoms are relaxed, and the elastic constants are read from the stresses, in the ground state's own method and magnetic order. The moduli are Hill's means for a dense polycrystal at 0 K. They say how a perfect crystal gives at first, and nothing of when it yields or breaks. Our DFT code, VASP or ABINIT gives the forces and stresses, and our own scripts fit the constants to them. Outside our DFT code they also relax the atoms, and they correct VASP's stress for its cutoff."}, "notes": ["VASP strained the relaxed crystal, in revTPSS."], "caution": "Some of these results are doubtful; see the notes after them.", "structure": {"origin_choice": 2, "cell": {"a": 9.971}, "sites": [["Zn", "8a", 0.125, 0.125, 0.125], ["Cr", "16d", 0.5, 0.5, 0.5], ["S", "32e", 0.2597, 0.2597, 0.2597]], "relaxed_in": "revTPSS", "starting_structure": "a measured one from the Crystallography Open Database"}, "values": {"bulk_modulus_in_GPa": 91, "shear_modulus_in_GPa": 39, "Young's_modulus_in_GPa": 103}, "notes_on_the_results": {"notes": ["Elastic constants in GPa (atoms relaxed under strains of about 1%, averaged over magnetic domains): C₁₁ = 133, C₁₂ = 70.7, C₄₄ = 45.7.", "A polycrystal, by Hill's mean: bulk modulus 91.4 GPa, shear modulus 39.1 GPa, Young's modulus 103 GPa, Poisson's ratio 0.31.", "The constants are rough, as the moments change abruptly under strain."], "on_the_method": {"caveats": ["The constants are rough, as the moments change abruptly under strain."]}}, "run_times": {"this_calculation": ["The learned potential PET-OMat, finite-difference Hessian to precondition DFT's relaxation, 5 runs (28 atoms): 15 to 17 s each on 4 vCPUs (AMD EPYC), summing to 82 s.", "VASP, revTPSS relaxation in a fixed cell for the elastic constants, 2 runs (28 atoms, 36 k-points, spin-polarised, 4 steps): 20 to 99 min each on 32 vCPUs.", "VASP, revTPSS relaxation in a fixed cell for the elastic constants, 3 runs (28 atoms, 36 k-points, spin-polarised): from 28 min to 2.3 h (both of those: 3 steps) on 16 vCPUs, summing to 4.0 h.", "Together these used 128 vCPU-hours."]}}